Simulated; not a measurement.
{"material": "amorphous Al₇₁Hf₂₉ oxide", "nominal_atomic_percent": {"Al": 26.84, "Hf": 10.96, "O": 62.19}, "how_its_cells_were_made": "The learned potential PET-MAD-S 1.6 cooled 6 melts of about 100 atoms (starting temperature 3500 to 4500 K) at 78 to 99 K/ps, with its pressure corrected to DFT's, to 45% of their starting temperature, and then to 300 K in a few ps. VASP, in r²SCAN+rVV10 without spin, then relaxed each glass's atoms and volume at 0 K. Springs kept the hot anions from pairing. So fast a quench leaves more disorder than a real glass has, and the composition may really crystallise or unmix.", "cell": "Number 4 of 6. One cell's values scatter about the glass's.", "atoms_in_the_cell": {"Al": 28, "Hf": 11, "O": 64}, "structure": {"method": "A learned potential's quench, last relaxed in r²SCAN+rVV10 by our DFT code.", "cubic_cell_side_angstrom": 10.509, "positions_angstrom": {"Al": [[4.49, 3.31, 0.68], [9.84, 2.1, 1.04], [5.14, 0.34, 1.28], [10.4, 1.11, 4.76], [7.5, 4.11, 0.79], [1.23, 4.51, 1.22], [0.16, 3.93, 9.13], [3.74, 1.84, 4.88], [7.94, 10.16, 0.62], [6.0, 8.89, 5.88], [9.66, 6.43, 7.47], [9.41, 4.07, 3.5], [8.45, 7.1, 1.54], [4.55, 6.36, 4.97], [0.41, 9.01, 6.17], [6.32, 2.53, 3.12], [3.45, 5.79, 1.95], [1.92, 4.54, 4.11], [9.5, 9.11, 8.66], [6.95, 7.21, 7.74], [3.67, 8.06, 6.62], [2.15, 9.84, 9.95], [3.52, 9.24, 3.48], [10.2, 3.68, 6.26], [5.84, 6.33, 10.35], [2.49, 10.5, 6.89], [4.27, 8.39, 0.47], [7.26, 4.73, 5.42]], "Hf": [[0.87, 7.06, 10.24], [8.3, 1.74, 8.69], [0.42, 9.39, 2.28], [7.65, 9.91, 3.62], [7.12, 1.76, 5.79], [2.26, 1.62, 2.37], [2.79, 2.43, 8.38], [5.66, 10.03, 8.76], [5.66, 3.94, 8.46], [2.13, 5.14, 7.35], [8.82, 7.06, 4.69]], "O": [[9.23, 0.49, 1.46], [6.7, 3.67, 6.71], [1.95, 8.59, 3.12], [0.51, 9.05, 9.56], [8.83, 3.39, 1.79], [4.11, 1.72, 1.53], [6.01, 5.55, 4.58], [3.32, 1.54, 6.54], [5.37, 2.35, 4.61], [7.16, 8.24, 4.63], [3.25, 6.37, 6.29], [4.55, 9.33, 2.03], [2.68, 8.11, 10.22], [4.68, 6.8, 1.23], [10.04, 7.8, 1.14], [9.89, 2.41, 9.77], [5.0, 4.75, 10.26], [1.92, 6.19, 1.21], [8.92, 2.24, 6.9], [1.03, 3.08, 7.44], [0.96, 2.69, 1.27], [8.82, 7.45, 8.69], [3.85, 4.01, 7.47], [9.55, 8.87, 3.78], [8.73, 6.09, 2.95], [9.08, 4.91, 5.11], [7.66, 8.76, 1.69], [6.51, 0.81, 2.56], [5.41, 7.34, 6.63], [7.95, 6.41, 6.51], [2.14, 0.5, 8.58], [10.35, 7.33, 5.98], [1.03, 0.18, 5.74], [4.29, 8.3, 4.79], [6.88, 9.0, 7.52], [10.3, 2.83, 4.66], [4.09, 10.11, 10.19], [2.61, 2.89, 4.03], [0.61, 0.7, 3.21], [1.18, 4.8, 5.67], [10.47, 5.07, 0.01], [6.43, 0.36, 0.06], [6.35, 5.85, 8.65], [1.74, 0.0, 1.06], [6.07, 3.48, 1.68], [4.47, 2.47, 9.53], [2.07, 8.76, 6.78], [0.93, 6.49, 8.28], [6.3, 10.48, 5.18], [7.61, 3.23, 4.17], [3.31, 5.69, 3.73], [9.62, 9.66, 7.08], [8.51, 10.32, 9.46], [7.35, 3.26, 9.69], [9.72, 4.68, 7.76], [0.6, 4.64, 2.94], [4.3, 9.66, 7.23], [5.67, 8.11, 9.82], [3.11, 4.07, 1.56], [3.35, 0.43, 3.88], [6.51, 1.22, 7.78], [1.97, 4.07, 9.38], [7.42, 5.91, 0.66], [8.65, 0.75, 4.69]]}}, "density": {"method": "The volume that VASP's r²SCAN+rVV10 gave after the learned potential's quench.", "known_error": "It was 4% from the measured density (root mean square) in 45 oxide glasses and dense films.", "g_per_cm3": 5.35}, "thermal_conductivity": {"method": "Calculated by the harmonic theory of Allen and Feldman, in r²SCAN+rVV10 without spin, by our plane-wave PAW DFT code. That relaxed the cell's atoms again at its volume, to 0.003 eV/Å, and found its force constants by perturbation theory, at 500 eV and Γ. They were interpolated to 4×4×4 wavevectors, with the long-ranged forces of the Born charges. A mode's diffusivity sums its couplings to the others by the heat flux, and we gave that sum's delta function a Gaussian's standard deviation of 1.4 meV, which is four spacings of the lower half of the modes. The modes have Bose–Einstein statistics, and the structure is frozen at every temperature. Anharmonicity, the long free paths of sound waves, any electrons' heat and a film's interfaces are left out.", "known_error": "It usually reads low, and it failed its check on films. For about 55 bulk oxide glasses at room temperature, it gave a median 0.8 of the measured value, and 0.65 to 1.1 for eight in ten. About a quarter of those were measured as diffusivities, which we multiplied by our own heat capacities. For 19 oxide and nitride films the median was 0.8 too, but that range was 0.5 to 1.6, and it predicted the changes between one laboratory's films no better than assuming none. In–Zn and In–Ga–Zn oxides read 0.45 to 0.75, and no oxide of Hf or Zr could be checked. Other temperatures are nearly unchecked, and the cold values can be much lower still, as Si₃N₄'s was at 100 K.", "at_300_k_w_per_m_k": 1.04, "along_x_y_and_z_at_300_k_w_per_m_k": [0.995, 1.12, 1.0], "by_temperature_w_per_m_k": {"100 K": 0.397, "150 K": 0.619, "200 K": 0.799, "250 K": 0.936, "300 K": 1.04, "400 K": 1.17, "500 K": 1.25, "600 K": 1.3}}, "dielectric_response": {"method": "Perturbation theory in r²SCAN+rVV10 by our DFT code, on a shifted 2×2×2 mesh, with the ions' part from the harmonic modes at Γ. One soft mode can dominate that part in a cell.", "known_error": "These weren't themselves checked against measurements. In 356 oxide cells both constants were a median 2% above those of a method in VASP, whose static constant erred by about 25% against measured oxides. That one was 1.6 to 1.8 times too high for five of nine films with much La or Zr, and only 0.4 to 0.6 of the four highest measured constants, those of Nb₂O₅, SrTa₂O₆, LaLuO₃ and a bismuth borate.", "electronic_dielectric_constant": 3.3, "static_dielectric_constant": 11.9, "mean_born_charges_e": {"Al": 2.89, "Hf": 4.53, "O": -2.04}}, "run_times": ["r²SCAN+rVV10 relaxation, perturbation theory with a field and Allen–Feldman sums in our DFT code (103 atoms): 521 s on 16 vCPUs (AMD EPYC)."]}